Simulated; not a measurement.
{"formula": "Bi2WO6", "space_group": "Aea2", "property": "band gap", "method": {"name": "HSE06, without phonons or spin–orbit coupling, but for the values that name the coupling", "program": "dft", "known_error": "In our tests on 25 oxides of early transition metals to which it gave 2 to 4 eV, HSE06 missed the measured gap, mostly an edge of absorption, by 0.4 eV on average, and was usually too wide."}, "notes": ["The change that spin–orbit coupling makes to the gap is from HSE06 made self-consistent with it.", "Coordinates of k are in the reciprocal axes of the conventional cell."], "values": {"band_gap_eV": 3.32, "gap_type": "direct", "valence_top_at": "zone-boundary point k = (0, 1, 0)", "conduction_bottom_at": "zone-boundary point k = (0, 1, 0)", "least_direct_gap_eV": 3.32, "band_gap_with_spin_orbit_eV": 3.32, "least_direct_gap_with_spin_orbit_eV": 3.32}, "structure": {"cell": {"a": 5.496, "b": 16.562, "c": 5.518}, "sites": [["Bi", "8b", 0.0246, 0.1733, 0], ["W", "4a", 0, 0, 0.463], ["O", "8b", 0.0774, 0.1071, 0.3889], ["O", "8b", 0.2341, 0.2494, 0.7131], ["O", "8b", 0.2434, 0.4795, 0.1703]], "relaxed_in": "r²SCAN", "starting_structure": "a calculated one from the Materials Project"}, "ground_state": {"method": "r²SCAN", "program": "dft", "energy_above_hull_meV_per_atom": 0, "band_gap_eV": 2.52, "band_gap_with_spin_orbit_eV": 2.51, "magnetic_order": "none"}, "run_times": {"this_property": ["HSE06 single point (18 atoms, 36 k-points): 39 s on 16 vCPUs (Intel Xeon).", "HSE06 single point with band energies (18 atoms, 15 k-points, bands at 2 k-points): 27 s on 16 vCPUs (AMD EPYC).", "HSE06+SOC single point with band energies (18 atoms, 15 k-points, bands at 2 k-points): 3.6 min on 16 vCPUs (AMD EPYC).", "Together these used 76 vCPU-minutes."]}}